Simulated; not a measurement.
{"formula": "YCuGe", "space_group": "P6_3/mmc", "property": "electric field gradients and quadrupole couplings", "method": {"name": "r²SCAN", "program": "dft", "known_error": "In our tests on 74 crystals, 83 quadrupole couplings of various elements lay typically 10% from the measured ones, and within 25% four times in five, though small ones can be far off."}, "notes": ["The gradients are for atoms at rest. Vzz is the tensor's principal value of largest size. A coupling is the size of eQVzz/h, for the isotope's tabulated quadrupole moment Q (Stone, IAEA, INDC(NDS)-0833, 2021)."], "caution": "Some of these results are doubtful; see the notes after them.", "values": {"sites": {"Y": {"Vzz_1e21_V_per_m2": -1.04, "asymmetry": 0.0}, "Cu": {"Vzz_1e21_V_per_m2": 6.97, "asymmetry": 0.0, "Vzz_axis": "along c", "isotope": "63Cu", "quadrupole_coupling_size_MHz": 37.1, "highest_NQR_line_MHz": 18.5}, "Ge": {"Vzz_1e21_V_per_m2": 0.51, "asymmetry": 0.0, "isotope": "73Ge", "quadrupole_coupling_size_MHz": 2.42, "highest_NQR_line_MHz": 0.403}}}, "structure": {"cell": {"a": 4.181, "c": 7.581}, "sites": [["Y", "2a", 0, 0, 0], ["Cu", "2c", "1/3", "2/3", 0.25], ["Ge", "2d", "1/3", "2/3", 0.75]], "relaxed_in": "r²SCAN", "starting_structure": "a calculated one from the Open Quantum Materials Database"}, "ground_state": {"method": "r²SCAN", "program": "dft", "energy_above_hull_meV_per_atom": 0, "magnetic_order": "none"}, "notes_on_the_results": {"notes": ["By Löwdin's projections, Cu's d orbitals hold 9.71 electrons, and dxy + dx²−y² − (dxz + dyz)/2 − dz² is −0.06, with z along the axis of Vzz. These counts move charge from anions to cations, so they compare only between sites with like neighbours, and to about 0.03 electron. A positive imbalance makes Vzz more positive, but uneven p orbitals, which aren't counted, often outweigh it.", "At Y and Ge, a coarser mesh of k-points may change the gradient by up to a quarter, or by 0.04 × 10²¹ V/m² where it is small.", "The remaining notes are on the crystal's structure and ground state.", "The crystal's relaxation began in space group Pnma with 12 atoms in the primitive cell, and ended within 0.03 Å of the higher symmetry of space group P6_3/mmc.", "Learned potentials relaxed some other structures of this formula and put them higher, and DFT didn't calculate them, so one may still be lower."]}, "run_times": {"this_property": ["r²SCAN single point with electric field gradients (6 atoms, 4,400 k-points): 16 s on 16 vCPUs (Intel Xeon).", "r²SCAN single point with electric field gradients (6 atoms, 2,025 k-points): 29 s on 4 vCPUs (Intel Xeon).", "r²SCAN single point (6 atoms, 1,008 k-points): 21 s on 4 vCPUs (Intel Xeon).", "Together these used 7.6 vCPU-minutes."]}}